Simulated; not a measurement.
{"film": "amorphous In–Ga oxide (In:Ga = 1:1)", "defect": "one H in an oxygen vacancy", "series": "Single H atoms in oxygen vacancies in amorphous In–Ga oxide (In:Ga = 1:1), from site to site", "method": "Plane-wave PAW DFT in our DFT code, at the one k-point (¼, ¼, ¼) and at the film's own fixed lattice. r²SCAN found the structures, with the middle of a smooth cutoff at 330 eV in the searches and then at 540 eV. HSE06, DD-PBE0 and HISS are single points at those structures, at 510 eV. DD-PBE0 has 1/ε∞ = 0.275 of exact exchange, by the film's calculated ε∞, and HISS is a double range-separated hybrid. An even number of electrons was relaxed without spin, and then tested for a lower magnetic state in r²SCAN, but in the hybrids only at saddles with a narrow gap. \"HSE06, relaxed\" is no single point, but has each structure converged again in HSE06. At each charge DFT relaxed starting structures about the site, and for a full shell that stayed there a learned potential proposed more. The lowest form at the site was taken, which needn't be the lowest in the cell. Where hops were searched, it then settled, step by step, into any lower minimum that it reaches with its electrons kept, either over less than 0.2 eV or, if that minimum is no hop away, by a way no higher than its lowest hop. Values are for the settled form unless they say otherwise. Only forms with the H on metal were searched, and a hydroxyl beside trapped electrons may lie lower. Further electrons count as the defect's if a metal within 4.2 Å of the H has a good share of them, so their trap may be a new bond beside it. Some starts at −1 moved metals or an O by 1 to 3 Å to make room for one, and how fast such a form arises is unknown. The learned potential followed up only the first round of those starts, and only where that gave a new or lower form. A formation energy has the Fermi level at the conduction edge, counts O from ½O₂ and H from ½H₂ at rest, and has Kumagai and Oba's correction for a charge's images. A level (q/q′) is the Fermi level at which those charges tie. Levels are counted from the same method's conduction edge in the perfect cell, with its atoms at rest, so a negative one is in the gap and a positive one in the band. That edge is at Γ, from a 2×2×2 mesh. Electrons that spread over more than a quarter of the atoms are the band's, and give no value. Atoms' shares and charges, lengths and harmonic wavenumbers are r²SCAN's. A free energy adds the ideal gas and three modes for each atom that comes or goes, and no other change in the film's vibrations or edges. To see whether the glass itself had relaxed, each full shell's form was undone, with any missing O put back in the best of up to 25 holes. A form one hop away wasn't, and may include such a gain. It's the end of one of the lowest few hops, and others may end lower. In, Ga and Zn count as bonded to O within 2.65, 2.35 and 2.5 Å, and to H within 2.45, 2.2 and 2.25. A bond to O is broken or made if it passes that by 0.15 Å on both sides. Coordinates are in Å from the O, the vacant site, the H or the middle of two H.", "film's_making": "The film is modelled by 8 cubic, periodic and stoichiometric cells of 180 atoms, with no surface and no hydrogen of their own. A learned potential cooled each from a melt, at 10 K/ps from 1,900 to 700 K, at no pressure. r²SCAN relaxed the cells to zero pressure, though a cube keeps a shear stress of about 1 GPa, and aged them: it put a vacancy (neutral, and +2) or a proton at each O, or a hydride beside each metal atom, relaxed, undid that and relaxed again, and kept any form that was over 0.04 eV lower with no O–O or metal–metal bond. A wider search can still find lower ones. A sputtered or ALD film isn't made so, and its structure may differ.", "known_errors": "At 34 sites r²SCAN's search was repeated with twice the effort and another seed. Of their 60 forms, 49 kept their energy within 0.05 eV. Seven came out lower, by up to 0.4 eV (about 30% of r²SCAN's gap), and four higher, by up to 0.75. Forms in five compositions were relaxed again in cells eight times as large, in r²SCAN at the lower cutoff and with no new search. Some bare vacancies then gave their electrons to the band, and fell by 0.4 to 1.5 eV (30% of r²SCAN's gap or more), so the small cell can hold forms that a film wouldn't. They were all three neutral ones whose filled level lay within 0.3 eV of the conduction edge, three of 13 from there to 0.7, and seven of nine at +1 within 0.6, but none of 13 deeper forms. With electrons kept at the defect, 39 levels moved by 0.05 eV (root mean square; 4% of that gap), and 81 formation energies by 0.06, but 20 others, in which more than five atoms move over 0.5 Å, by 0.18 (15%). At the same structures, 16 r²SCAN levels differed in VASP by 0.04 eV, and 40 formation energies by 0.07 (root mean squares; 3 and 5% of the gap). From each method's conduction edge, 29 levels lay on average 0.57 eV higher in r²SCAN than in the RPA with G₀W₀'s edge, and 0.40 higher in HSE06 (19 and 14% of G₀W₀'s gap). DD-PBE0's and HISS's differed from the RPA's by 2 and 5% of it (root mean squares), though their gaps are 17% wider. Those tests were made before starts that rearrange the film were added at −1. With about twice the starts, that form's energy then stayed within 0.05 eV at 11 of 16 sites, fell at two, by up to 0.7 eV (about half of r²SCAN's gap), and rose at three, by up to 0.5. In cells eight times as large, 20 forms with two electrons trapped beside one H were relaxed again too. Five of the nine whose filled level lay over r²SCAN's conduction edge or within 0.3 eV of it gave them to the band, but none of 11 deeper ones. With their electrons kept, their levels moved by 0.05 eV (root mean square; 3% of r²SCAN's gap). ", "lab_check": "We found no measured thermodynamic level or formation energy of this defect in an amorphous film, so those and their trends with composition are unchecked. In crystalline ZnO, r²SCAN makes H on an O site a shallow donor, as is observed. Five of hydrogen's harmonic wavenumbers in crystalline ZnO and In₂O₃ were 5.3% from measured ones in r²SCAN (root mean square, with the stretches' anharmonicity taken out), which just misses our bar of 5%. This defect's two were 8% low and 5% high. HSE06's gap of amorphous InGaZnO₄ is 21% under measured ones, and DD-PBE0's and HISS's are 8 to 9% over.", "cell": {"atoms": "In36 Ga36 O108", "side_Å": 13.16, "film's_density_g/cm³": 6.02}, "site": "cell 8, site 73 (In2Ga), an O that was chosen at random, apart from its cell's others", "that_O_in_the_perfect_film": {"its_metals_(and_how_many_O_each_has)": "Ga at 1.83 Å (4 O), In at 2.11 Å (5 O), In at 2.16 Å (6 O)", "Bader_charge_e": -1.28, "electron's_potential_energy_over_the_mean_at_O_eV": -0.16, "atoms_within_3.5_Å_xyz": "O 0.00 0.00 0.00; Ga 0.37 -0.23 1.77; In 1.20 -1.13 -1.33; In -2.04 -0.36 -0.62; O -0.98 -1.35 -2.23; O -2.68 0.56 1.14; O 1.37 -2.63 0.20; O 2.24 -0.24 2.06; O -0.55 0.84 2.96; O -1.85 -2.53 0.17; O -1.97 1.63 -1.94; O 0.08 -1.74 2.77; O 3.01 -0.02 -1.41; O 2.39 2.33 0.42; O -0.22 3.31 0.84"}, "cell's_gap_eV": {"r²SCAN": 1.48, "HSE06": 2.55, "DD-PBE0": 3.5, "HISS": 3.57, "HSE06, relaxed": 2.63}, "calculated_static_permittivity_in_the_correction": 12.9, "charges": [{"charge": "+1", "starting_structures": "28", "hydrogen_is": "H on metal", "hydrogen": [{"nearest_O_Å": 2.55, "its_metals": "Ga at 1.66 Å (4 O), In at 2.28 Å (5 O)", "Bader_charge_e": -0.47}], "from_the_chosen_site_Å": 0.31, "film's_change": {"furthest_move": "O by 0.68 Å", "move_over_0.5_Å": "1 O"}, "atoms_within_3.5_Å_xyz": "H 0.00 0.00 0.00; Ga 0.55 -0.57 1.45; In -2.04 -0.57 -0.83; In 1.32 -1.21 -1.74; O 1.28 -2.20 0.11; O -0.37 0.58 2.66; O -2.57 0.32 0.94; O -0.79 -1.43 -2.36; O 2.37 -0.43 1.95; O -0.11 3.05 0.63; O -1.85 1.40 -2.10; O -1.74 -2.71 -0.04; O 2.48 2.08 0.24; O 0.16 -1.95 2.61; In -1.48 2.18 1.99; O 3.04 -0.13 -1.70", "H's_wavenumbers_cm⁻¹": [1446, 844, 669], "formation_energy_eV": {"r²SCAN": 3.66, "HSE06": 3.67, "DD-PBE0": 4.09, "HISS": 4.32, "HSE06, relaxed": 3.69}, "of_which_the_images'_correction_in_r²SCAN_eV": 0.1, "a_lower_form_one_hop_away": {"hop": "H moves among the metals", "barrier_in_r²SCAN_eV": 0.27, "formation_energy_eV": {"r²SCAN": 3.56, "HSE06": 3.44, "DD-PBE0": 3.84, "HISS": 3.96, "HSE06, relaxed": 3.47}}, "to_add_for_a_free_energy_eV": {"for its O, against 0.2 bar of O₂": {"100 °C": -0.39}, "for its H, against 0.05 bar of H₂": {"100 °C": 0.3, "250 °C": 0.42}, "note": "Those two gases can't be in equilibrium together. In H₂, water sets a far lower potential for O, which wasn't calculated."}}, {"charge": "0", "starting_structures": "11, of which 7 gave electrons to the conduction band", "hydrogen_is": "H on metal", "hydrogen": [{"nearest_O_Å": 2.755, "its_metals": "Ga at 1.58 Å (3 O), In at 2.29 Å (5 O)", "Bader_charge_e": -0.44}], "trapped_electrons": {"of_the_highest_filled_level": "In with 4 O has 34% (and gains 0.48 e)"}, "from_the_chosen_site_Å": 0.3, "film's_change": {"furthest_move": "In by 1.21 Å", "move_over_0.5_Å": "1 In", "bonds_broken": "1 In–O", "bonds_made": "1 In–O"}, "trapped_electrons'_Kohn–Sham_level_eV": {"r²SCAN": -0.05, "HSE06": -0.52, "DD-PBE0": -1.34, "HISS": -1.0, "HSE06, relaxed": -0.71}, "formation_energy_eV": {"r²SCAN": 4.58, "HSE06": 4.47, "DD-PBE0": 4.51, "HISS": 4.82, "HSE06, relaxed": 4.46}}, {"charge": "−1", "starting_structures": "66, of which 31 gave electrons to the conduction band, 5 trapped their charge elsewhere in the film and 2 went to another place or bonding", "hydrogen_is": "H on metal", "hydrogen": [{"nearest_O_Å": 2.596, "its_metals": "In at 1.74 Å (4 O)", "Bader_charge_e": -0.39}], "trapped_electrons": {"of_the_highest_filled_level": "Ga with 4 O has 21% (and gains 0.60 e), In with 5 O has 18% (and gains 0.52 e)", "closest_of_those_metals": "Ga–In at 2.86 Å, against 3.40 in the perfect film"}, "from_the_chosen_site_Å": 2.06, "film's_change": {"furthest_move": "O by 0.76 Å", "move_over_0.5_Å": "1 O", "bonds_broken": "1 In–O", "bonds_made": "1 In–O"}, "atoms_within_3.5_Å_xyz": "H 0.00 0.00 0.00; In 0.42 -1.69 0.03; O -0.16 0.60 -2.52; Ga 2.44 0.81 0.52; O 2.50 -0.94 0.11; O 1.54 1.31 2.04; O -2.77 0.78 -0.30; Ga 0.66 2.14 -1.85; O -1.86 -2.24 -0.55; O -1.00 2.63 -1.07; Ga -1.94 1.08 -2.07; O 2.20 2.10 -0.81; In -2.73 -1.22 1.22; In -2.14 2.51 0.73; O 0.30 -2.83 1.83; Ga -0.63 -1.32 3.16", "H's_wavenumbers_cm⁻¹": [1690, 649, 572], "trapped_electrons'_Kohn–Sham_level_eV": {"r²SCAN": -0.2, "HSE06": -0.72, "DD-PBE0": -1.55, "HISS": -1.21, "HSE06, relaxed": -0.84}, "formation_energy_eV": {"r²SCAN": 4.97, "HSE06": 4.59, "DD-PBE0": 4.24, "HISS": 4.66, "HSE06, relaxed": 4.53}, "of_which_the_images'_correction_in_r²SCAN_eV": 0.09, "to_add_for_a_free_energy_eV": {"for its O, against 0.2 bar of O₂": {"100 °C": -0.39}, "for its H, against 0.05 bar of H₂": {"100 °C": 0.29}, "note": "Those two gases can't be in equilibrium together. In H₂, water sets a far lower potential for O, which wasn't calculated."}}], "level_(+1/−1)_from_the_conduction_edge_eV": {"r²SCAN": 0.65, "HSE06": 0.46, "DD-PBE0": 0.08, "HISS": 0.17, "HSE06, relaxed": 0.42}, "that_level_with_the_lower_forms_one_hop_away_eV": {"r²SCAN": 0.7, "HSE06": 0.58, "DD-PBE0": 0.2, "HISS": 0.35, "HSE06, relaxed": 0.53}, "stable_charge_at_the_conduction_edge,_before_any_hop": {"r²SCAN": "+1", "HSE06": "+1", "DD-PBE0": "+1", "HISS": "+1", "HSE06, relaxed": "+1"}, "those_methods_agree_on_it": true, "formation_energy_of_this_site's_vacancy_with_no_H,_before_any_settling_elsewhere,_by_charge_eV": {"+2": {"r²SCAN": 4.54, "HSE06": 4.72, "DD-PBE0": 5.58, "HISS": 5.98, "HSE06, relaxed": 4.8}, "0": {"r²SCAN": 4.1, "HSE06": 3.93, "DD-PBE0": 3.99, "HISS": 4.42, "HSE06, relaxed": 3.93}}, "energy_of_filling_it_from_H₂,_for_each_H,_with_electrons_at_the_conduction_edge_eV": {"from charge 0 to +1": {"r²SCAN": -0.44, "HSE06": -0.26, "DD-PBE0": 0.1, "HISS": -0.09, "HSE06, relaxed": -0.24}, "from charge +2 to +1": {"r²SCAN": -0.87, "HSE06": -1.05, "DD-PBE0": -1.49, "HISS": -1.65, "HSE06, relaxed": -1.11}}, "notes": ["At charge 0, in r²SCAN and HSE06, the highest filled level lies over the conduction edge or within 0.6 eV of it, so in a larger cell the band may take its electrons.", "At charge −1, in r²SCAN, the highest filled level lies over the conduction edge or within 0.3 eV of it, so in a larger cell the band may take its electrons.", "At charge −1, a start in which the vacancy or its H went to another place or bonding lay 0.3 eV lower in the search."], "note_on_the_runs": "A run of rough relaxations has up to four, with the time of all and the steps of the longest.", "run_times": ["rough r²SCAN relaxations of a search, in our DFT code, 13 runs (180 atoms): 45 to 416 s each on 8 vCPUs (AMD EPYC).", "relaxations with a learned potential, and not DFT, 2 runs (180 atoms): 8 s each on one shared H100.", "rough r²SCAN relaxations of a search, in our DFT code, 28 runs (180 atoms): 123 to 2,794 s each on 4 vCPUs (AMD EPYC, Intel Xeon).", "r²SCAN relaxation and single point, in our DFT code, 3 runs (180 atoms): 246 to 1,058 s each on 8 vCPUs (AMD EPYC, Intel Xeon).", "single points in HSE06, DD-PBE0, HISS, with the search for lower states, in our DFT code, 2 runs (180 atoms): 38 to 46 s each on one H200.", "HSE06 relaxation and single point, in our DFT code, 2 runs (180 atoms): 25 to 33 s each on one H200.", "r²SCAN force constants by finite differences, in our DFT code, 3 runs (180 atoms): 296 to 648 s each on 8 vCPUs (AMD EPYC, Intel Xeon).", "single points in HSE06, DD-PBE0, HISS, with the search for lower states, in our DFT code, 2 runs (180 atoms): 43 to 140 s each on one H100.", "HSE06 relaxation and single point, in our DFT code, 2 runs (180 atoms): 27 to 70 s each on one H100.", "the molecule O₂ in each method, in our DFT code (2 atoms): 256 s on 8 vCPUs (AMD EPYC).", "the molecule H₂ in each method, in our DFT code (2 atoms): 149 s on 8 vCPUs (AMD EPYC).", "r²SCAN relaxation and single point, in our DFT code (180 atoms): 12 s on one H200.", "single points in r²SCAN, HSE06, DD-PBE0, HISS, with the search for lower states, in our DFT code (180 atoms): 130 s on one H200.", "single points in HSE06, with the search for lower states, in our DFT code (180 atoms): 44 s on one H200."]}